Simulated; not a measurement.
{"formula": "ScPd4Zn3", "space_group": "R-3m", "property": "optical response and colour of a metal", "method": {"name": "r²SCAN", "program": "dft", "known_error": "In our tests on 21 metals, its reflectance near 633 nm missed the measured one by 4 percentage points in the median, but by 19 to 28 in copper, TiN and AuAl₂, and in an earlier test by 38 in VN."}, "notes": ["The spectrum is that of independent particles, without local fields or spin–orbit coupling. The free electrons' damping isn't calculated, but taken as 0.1 eV. The transitions between bands are smeared by 0.1 eV, and their lifetimes, which would smooth peaks and dips, are left out.", "A reflectance is a flat surface's at normal incidence, and the colour is that of its mirror reflection in daylight. They and ε are means over polarisations. The film is free-standing and has that mean ε, and the sunlight is AM1.5G. The sphere is far smaller than the wavelength, and a value for a range is a mean over photon energy.", "The lowest plasmon is taken as the first energy at which ε₁ rises through zero with an ε₂ under 2, or under 5 if that zero is sharp. The strongest peak of energy loss can lie far higher. Over 8 eV ε₁ often grazes zero, so the plasmon can be many eV wide, and another zero could have counted. Its energy hasn't been tested against measurement."], "structure": {"cell": {"a": 4.385, "c": 21.346}, "sites": [["Sc", "3a", 0, 0, 0], ["Pd", "6c", 0, 0, 0.1275], ["Pd", "6c", 0, 0, 0.3799], ["Zn", "3b", 0, 0, 0.5], ["Zn", "6c", 0, 0, 0.2509]], "relaxed_in": "r²SCAN", "starting_structure": "a calculated one from the Alexandria database"}, "values": {"unscreened_plasma_energy_of_free_electrons_eV": 5.8, "least_unscreened_plasma_energy_over_polarisations_eV": 5.07, "polarisation_of_plasmon_and_onset": "across c", "lowest_plasmon_eV": 11.37, "interband_onset_eV": null, "reflectance_percent": {"450 nm": 48, "550 nm": 49, "633 nm": 56, "650 nm": 57}, "permittivity_at_633_nm": {"ε1": -2.6, "ε2": 15}, "interband_ε2": {"0.5 eV": 58, "0.75 eV": 23, "1 eV": 14, "1.25 eV": 11, "1.5 eV": 12, "2 eV": 14, "3 eV": 11, "5 eV": 6.5}, "plasmonic_quality_−ε1/ε2_at_633_nm": 0.17, "colour_CIELAB": {"L*": 76, "a*": 5, "b*": 2, "C*": 5}, "sunlight_absorbed_by_an_opaque_piece_percent": 38, "daylight_through_a_10_nm_film_percent": 31, "width_of_hyperbolic_range_eV": 0.0, "absorption_of_a_small_sphere_in_water_um2_per_um3": {"400 to 700 nm": 21, "700 to 1350 nm": 6.8}, "mean_interband_ε2_from_800_to_2500_nm": 20}, "ground_state": {"method": "r²SCAN", "program": "dft", "energy_above_hull_meV_per_atom": 18, "magnetic_order": "none"}, "notes_on_the_results": {"notes": ["The free electrons' plasma energy is 5.80 eV (6.1 across c and 5.1 along c). The plasmon is given for light polarised across c, where the crystal conducts best. That polarisation's ε₁ first rises through zero at 2.42 eV, but with an ε₂ of 9.4 that is too damped to count as a plasmon. The lowest zero that is sharp, or has little loss, is the plasmon at 11.37 eV.", "Up to 8 eV, the mean ε₂ of the transitions between bands has a local peak of 15 at 1.9 eV. For light polarised across c, the ε₂ of the transitions between bands is already over 1 at 0.3 eV, the lowest energy that is looked at, so no onset is given. A clear window, in which it stays under 1 just above the plasmon, is looked for only where the plasmon lies under 5 eV.", "At 633 nm, by axis, ε is −5.8 + 10i across c and 3.8 + 25i along c. Depending on the polarisation, it reflects 57% across c and 55% along c, a contrast of 3 points by the unrounded values.", "The absorption of a small sphere of it in water has no strong, clear peak between 0.5 and 5 eV, but rises to 78 μm² per μm³ by 5 eV. The sphere's plasmon needs ε₁ near −3.5 and a small ε₂.", "From 1.36 eV to 2.20 eV, ε₁ is negative for one polarisation and positive for another, and that is the widest of several such stretches. But to count as hyperbolic it has to be larger in size than ε₂ in both, and no such range is 0.05 eV wide. Within that stretch it comes nearest at 1.72 eV, where ε is −8.5 + 13i across c and 9.0 + 18i along c."]}, "run_times": {"this_property": ["r²SCAN single point with independent-particle optics (8 atoms, 500 k-points, 124 bands, k·p interpolation between the k-points): 62 s on 4 vCPUs (AMD EPYC)."]}}